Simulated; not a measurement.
{"formula": "Sr2Ca2Mn3TiO12", "space_group": "Pm", "property": "relaxed structure and formation energy", "method": {"name": "r²SCAN+U (U = 1.7 eV on Mn and 1.4 eV on Ti)", "program": "dft", "known_error": "On oxides and halides with a U in our tests, it missed measured formation enthalpies by 0.03 eV per atom and volumes by 1% on average. Its competing phases and elements may have used any of our builds. Put on one zero, their energies agreed within 0.13 meV per atom in nine of ten, but about one magnetic run in fifty ended in another state."}, "notes": ["The hull is built from a list of measured and predicted phases of these elements, in the same method. Most of those were relaxed by a learned potential and then loosely by DFT, which in a few left the potential's cell as it was.", "The energies of the metals with a U, and of O₂, F₂ and Cl₂, each have a shift that is fitted to measured formation enthalpies.", "A label such as Sr1 counts that element's sites, in the structure's order.", "The formation energy is relative to fcc Sr (ferromagnetic in r²SCAN, unlike the real metal; the moments lower that metal by about 8 meV per Sr atom), fcc Ca, Mn's fitted energy, Ti's fitted energy and O₂'s fitted energy.", "Its gap is called direct or indirect in the zone of the magnetic cell, which is twice as large as the crystal's primitive cell and folds its bands.", "In our tests on oxides, the gap in r²SCAN with a U missed measured ones by 0.5 eV on average, and was about as often too wide as too narrow.", "r²SCAN+U can choose the wrong magnetic order, or give one to a crystal that really has none."], "structure": {"cell": {"a": 7.58, "b": 7.583, "c": 7.582, "beta": 90.05}, "sites": [["Sr", "1a", 0.0003, 0, 0.0001], ["Sr", "1a", 0.5037, 0, 0.5072], ["Sr", "1b", -0.0123, 0.5, -0.0005], ["Sr", "1b", 0.4829, 0.5, 0.0015], ["Ca", "1a", 0.0154, 0, 0.5047], ["Ca", "1a", 0.4929, 0, 1.0009], ["Ca", "1b", -0.0017, 0.5, 0.5073], ["Ca", "1b", 0.4864, 0.5, 0.5083], ["Mn", "2c", 0.2457, 0.2508, 0.2558], ["Mn", "2c", 0.2452, 0.2504, 0.7515], ["Mn", "2c", 0.7457, 0.2494, 0.7514], ["Ti", "2c", 0.746, 0.2494, 0.2569], ["O", "1a", 0.2659, 0, 0.2779], ["O", "1a", 0.2555, 0, 0.7286], ["O", "1a", 0.7152, 0, 0.2214], ["O", "1a", 0.7221, 0, 0.7913], ["O", "1b", 0.2204, 0.5, 0.2335], ["O", "1b", 0.2307, 0.5, 0.7716], ["O", "1b", 0.7686, 0.5, 0.289], ["O", "1b", 0.7609, 0.5, 0.7104], ["O", "2c", 0.0003, 0.2287, 0.2379], ["O", "2c", 0.2177, 0.2741, 0.5041], ["O", "2c", 0.2743, 0.2245, 0.0026], ["O", "2c", 0.4911, 0.2768, 0.2803], ["O", "2c", 0.495, 0.2689, 0.7249], ["O", "2c", 0.7289, 0.279, -0.0016], ["O", "2c", 0.7723, 0.2107, 0.5083], ["O", "2c", 0.9967, 0.2373, 0.7716]], "relaxed_in": "r²SCAN+U (U = 1.7 eV on Mn and 1.4 eV on Ti)", "before_relaxation": {"source": "a calculated one from the Materials Project", "space_group": "Pm", "cell": {"a": 7.715, "b": 7.751, "c": 7.717, "beta": 90.05}, "sites": [["Sr", "1a", 0.0003, 0, 0.0001], ["Sr", "1a", 0.4934, 0, 0.5078], ["Sr", "1b", 0, 0.5, 0], ["Sr", "1b", 0.4937, 0.5, 0.0001], ["Ca", "1a", 0.001, 0, 0.5086], ["Ca", "1a", 0.4925, 0, 0.9994], ["Ca", "1b", 0.0016, 0.5, 0.5085], ["Ca", "1b", 0.4921, 0.5, 0.5085], ["Mn", "2c", 0.2469, 0.2499, 0.2554], ["Mn", "2c", 0.2469, 0.2499, 0.7528], ["Mn", "2c", 0.7468, 0.2499, 0.7531], ["Ti", "2c", 0.7468, 0.25, 0.2566], ["O", "1a", 0.2468, 0, 0.2546], ["O", "1a", 0.2467, 0, 0.7529], ["O", "1a", 0.7469, 0, 0.2554], ["O", "1a", 0.7469, 0, 0.7532], ["O", "1b", 0.2469, 0.5, 0.2611], ["O", "1b", 0.2468, 0.5, 0.7468], ["O", "1b", 0.7468, 0.5, 0.2578], ["O", "1b", 0.7468, 0.5, 0.7464], ["O", "2c", 0.0001, 0.25, 0.2585], ["O", "2c", 0.2438, 0.2529, 0.504], ["O", "2c", 0.2499, 0.247, 0.0037], ["O", "2c", 0.4936, 0.2501, 0.2553], ["O", "2c", 0.4966, 0.2501, 0.753], ["O", "2c", 0.7451, 0.2482, 0.0005], ["O", "2c", 0.7484, 0.2516, 0.5071], ["O", "2c", 0.997, 0.25, 0.7469]]}}, "values": {"formation_energy_eV_per_atom": -2.749, "energy_above_hull_meV_per_atom": 34, "band_gap_eV": 1.07, "gap_is_direct": true, "least_direct_gap_eV": 1.07, "density_g_per_cm3": 5.03, "volume_Å3_per_atom": 10.89, "magnetic_order": "antiferromagnetic", "kind_of_order_is_decided_in_this_method": true, "net_moment_μB_per_formula_unit": 0.0, "dimensions_of_bonding": 3, "is_polar": true, "nearest_neighbours_Å": {"Mn–O": 1.87, "Ti–O": 1.92, "Ca–O": 2.36, "Sr–O": 2.5}, "neighbours": {"Sr1, Sr2, Sr3 and Sr4": "12 O at 2.50 to 3.07 Å [distorted SrO₁₂ cuboctahedron]", "Ca1 and Ca4": "10 O at 2.40 to 2.90 Å [2 more O at 3.08 to 3.13 Å]", "Ca2": "12 O (4 at 2.36 to 2.38 and 8 at 2.72 to 2.98 Å) [distorted CaO₁₂ cuboctahedron]", "Ca3": "12 O at 2.37 to 2.90 Å [distorted CaO₁₂ cuboctahedron]", "Mn1, Mn2 and Mn3": "6 O at 1.87 to 1.94 Å [MnO₆ octahedron]", "Ti": "6 O at 1.92 to 1.98 Å [TiO₆ octahedron]", "O1 and O2": "2 Mn at 1.91 to 1.92 Å (166 to 169° apart), 2 Sr (1 at 2.50 to 2.52 and 1 at 2.83 to 2.91 Å) and 2 Ca at 2.49 to 2.74 Å", "O3": "2 Ti at 1.92 Å (159° apart), 1 Ca at 2.37 Å and 2 Sr at 2.70 and 2.74 Å", "O4": "2 Mn at 1.92 Å (159° apart), 1 Ca at 2.36 Å and 2 Sr at 2.64 and 2.71 Å", "O5, O6 and O16": "2 Mn at 1.89 to 1.91 Å (165 to 169° apart), 2 Sr at 2.50 to 2.66 Å and 2 Ca at 2.67 to 2.90 Å", "O7": "2 Ti at 1.92 Å (162° apart), 2 Ca at 2.40 and 2.71 Å and 2 Sr at 2.75 and 3.07 Å", "O8": "2 Mn at 1.93 Å (160° apart), 2 Ca at 2.37 and 2.58 Å and 2 Sr at 2.78 and 3.05 Å", "O9": "1 Mn at 1.87 Å, 1 Ti at 1.94 Å (Mn–O–Ti 167°), 2 Sr at 2.50 and 2.74 Å and 2 Ca at 2.67 and 2.90 Å", "O10": "2 Mn at 1.90 Å (163° apart), 3 Ca (1 at 2.39, 1 at 2.58 and 1 at 2.66 Å) and 1 Sr at 3.00 Å", "O11": "2 Mn at 1.93 and 1.94 Å (162° apart), 1 Ca at 2.38 Å and 3 Sr (1 at 2.62, 1 at 2.69 and 1 at 3.01 Å)", "O12": "1 Mn at 1.88 Å, 1 Ti at 1.95 Å (Mn–O–Ti 164°), 2 Ca at 2.42 and 2.98 Å and 2 Sr at 2.71 and 2.72 Å", "O13": "2 Mn at 1.91 and 1.92 Å (165° apart), 2 Ca at 2.40 and 2.92 Å and 2 Sr at 2.62 and 2.73 Å", "O14": "1 Mn at 1.89 Å, 1 Ti at 1.98 Å (Mn–O–Ti 165°), 3 Sr (1 at 2.51, 1 at 2.58 and 1 at 2.95 Å) and 1 Ca at 2.77 Å", "O15": "1 Mn at 1.88 Å, 1 Ti at 1.94 Å (Mn–O–Ti 159°), 2 Ca at 2.44 and 2.78 Å and 1 Sr at 2.59 Å"}, "shortest_distances_of_other_pairs_Å": {"Ca–Mn": 3.18, "Sr–Mn": 3.22, "Sr–Ti": 3.25, "Ca–Ti": 3.3, "Ca–Ca": 3.7, "Sr–Ca": 3.7, "Mn–Ti": 3.75, "Sr–Sr": 3.75, "Mn–Mn": 3.76, "Ti–Ti": 3.78}, "lowest_mixture_of_other_formulas": [{"formula": "Sr2MnTiO6", "space_group": "Fm-3m", "share_of_atoms": 0.5, "formation_energy_eV_per_atom": -3.01, "structure_is_from": "the Materials Project"}, {"formula": "Ca2Mn3O8", "space_group": "C2/m", "share_of_atoms": 0.325, "formation_energy_eV_per_atom": -2.432, "structure_is_from": "the Materials Project"}, {"formula": "Ca2MnO4", "space_group": "I4_1/acd", "share_of_atoms": 0.175, "formation_energy_eV_per_atom": -2.784, "structure_is_from": "the Materials Project"}], "energy_above_that_mixture_meV_per_atom": 34}, "notes_on_the_results": {"notes": ["DFT reaches this structure both by itself and after a learned potential has taken the relaxation's first steps. No distortion of lower symmetry was looked for, except any that an order of spins or orbitals brings, so the crystal may be unstable against one.", "Through their 12 O, Sr1 and Sr4 each share faces with 2 Sr, 4 Ca, 6 Mn and 2 Ti, and corners with 8 Sr and 4 Ca. Through its 12 O, Sr2 shares faces with 5 Ca, 6 Mn and 2 Ti, an edge with 1 Ca, and corners with 8 Sr and 4 Ca. Through its 12 O, Sr3 shares faces with 4 Sr, 2 Ca, 6 Mn and 2 Ti, and corners with 12 Ca. Through its 10 to 12 O, each Ca shares faces with 2 to 6 Sr, 0 to 3 Ca, 4 to 6 Mn and 0 to 2 Ti, edges with 0 to 1 Sr, 0 to 1 Ca, 0 to 2 Mn and 0 to 2 Ti, and corners with 4 to 12 Sr and 0 to 6 Ca. Through its 6 O, Mn1 shares faces with 4 Sr and 4 Ca, and corners with 4 Mn (Mn–O–Mn 162 to 166°) and 2 Ti. Through its 6 O, Mn2 shares faces with 4 Sr and 4 Ca, and corners with 6 Mn (Mn–O–Mn 162 to 169°). Through its 6 O, Mn3 shares faces with 4 Sr and 2 Ca, edges with 2 Ca, and corners with 4 Mn (Mn–O–Mn 159 to 169°) and 2 Ti. Through its 6 O, Ti shares faces with 4 Sr and 2 Ca, edges with 2 Ca, and corners with 4 Mn and 2 Ti (Ti–O–Ti 159 to 162°).", "No other structure of this formula was found to lie lower.", "Occupations of the d shells' natural orbitals, out of 1 for each spin, with U = 1.7 eV on Mn and 1.4 eV on Ti: Mn1, majority 0.99 × 3, 0.47, 0.46 and minority 0.32, 0.30, 0.16, 0.15 × 2; Mn2, majority 0.99 × 3, 0.47, 0.45 and minority 0.31 × 2, 0.16 × 2, 0.15; Mn3, majority 0.99 × 3, 0.47, 0.46 and minority 0.32, 0.30, 0.16, 0.15 × 2; Ti, 0.29, 0.28, 0.19 × 2, 0.18 in both spins."]}, "run_times": {"relaxation_and_ground_state": ["The learned potential PET-OMat, first guess at the structure, which DFT may not use (40 atoms): 24 s on 4 vCPUs (AMD EPYC).", "r²SCAN+U single point, 144 runs: from 17 s (40 atoms, 36 k-points, light settings) to 3.1 min (40 atoms, 96 k-points, spin-polarised) on 16 vCPUs, summing to 2.0 h.", "r²SCAN+U search for the lowest filling of the orbitals, 2 runs (40 atoms, 8 k-points, spin-polarised, light settings): 4.1 to 12 min each on 4 vCPUs (Intel Xeon).", "r²SCAN+U relaxation, 8 runs (spin-polarised): from 59 s (40 atoms, 36 k-points, 6 steps) to 5.5 min (40 atoms, 48 k-points, 6 steps) on 16 vCPUs, summing to 21 min.", "r²SCAN+U single point with band energies, 2 runs (80 atoms, 48 k-points, spin-polarised): 1.9 min (bands at 10 k-points) and 2.5 min (bands at 27 k-points) on 16 vCPUs (AMD EPYC).", "Together these used 40 vCPU-hours."]}}